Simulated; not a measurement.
{"material": "amorphous La₀.₈Sc₀.₂O₁.₀₉N₀.₂₇ on GaN", "family": "amorphous insulators on GaN and silicon carbide", "design": {"channel": "GaN", "host": "La", "guest": "Sc", "share": 0.2, "nitrogen": 0.2}, "what": "one cell of amorphous La₀.₈Sc₀.₂O₁.₀₉N₀.₂₇", "formula": "La32Sc8N10O45", "method": "Quenched from the melt with the learned potential PET-MAD, which also gave the vibrations, and relaxed with its cell in r²SCAN (our DFT code). The gap with vibrations is from one snapshot, so its difference from the gap at rest is noisy. A gap is at Γ. It passes over one filled level for every 20 anions, and up to as many empty ones that are spread over fewer than ten atoms. The optical permittivity is from r²SCAN in VASP.", "check_against_measurements": {"summary": "Barriers for holes were compared with 18 photoemission values from three groups, mostly of simple oxides on GaN. A change of insulator within one group's values was 0.63 eV off, against 1.03 eV for predicting no change, but among the metal oxides alone it was hardly better than predicting no change. Barriers for electrons failed the same check (1.6 eV off, no better than no change), and oxynitrides, the interface's own dipole and the other properties are unchecked.", "properties": {"barrier for holes": {"bar": "missed, with an error in a change of 0.63 eV, where 0.5 was allowed and predicting no change gives 1.03", "least_change_taken_as_resolved": "0.65 eV"}}, "failed": {"barrier for electrons": "an error in a change of 1.63 eV, against a bar of 0.50 and 1.60 for predicting no change"}}, "known_limit": "Against 12 measured cases on GaN and SiC, ten of this method's conduction edges were within about 0.8 eV, as often high as low. MgO's was about 3 eV too low, and that of an oxide of Al and Ti 1.5 eV too high. So a change in the barrier for electrons between insulators was no better than predicting none.", "caveats": ["By our own rule, a cell is partly crystallised if its cations' strongest Bragg peak is over half a perfect crystal's. Glassy ones have 0.15 to 0.4 of it, and some lie between.", "The hybrid's gaps of these glasses can miss those of real films by about 2 eV either way. Silica's is 9.9 eV against a measured 8.9 (Afanas'ev and Stesmans, 2000), and MgO's barriers on GaN are 2.3 eV for holes and 0.1 for electrons, against a measured 1.2 and 2.8 (Supardan and colleagues, 2019)."], "quench_ps": 13.8, "partly_crystallised": true, "density_g_cm3": 5.69, "optical_permittivity_zz": 4.663, "gap_ev": {"r2scan": 2.602, "hse06": 3.327, "dielectric_dependent_pbe0": 3.804, "dielectric_dependent_pbe0_with_vibrations": 3.743}, "cations": {"La": {"anions_around": 6.188, "median_bond_angstrom": 2.489}, "Sc": {"anions_around": 4.875, "median_bond_angstrom": 2.084}}, "largest_force_left_ev_angstrom": 0.037, "structure_from_learned_potential": {"lattice_angstrom": [[11.823, 0.0, 0.0], [0.0, 11.823, 0.0], [0.0, 0.0, 11.823]], "sites_fractional": [["La", 0.1202, 0.4631, 0.4444], ["La", 0.479, 0.9557, 0.9287], ["O", 0.9082, 0.0029, 0.4086], ["La", 0.5038, 0.5192, 0.949], ["O", 0.48, 0.435, 0.1358], ["N", 0.2833, 0.1329, 0.2634], ["O", 0.277, 0.1097, 0.8636], ["La", 0.4823, 0.9318, 0.5464], ["O", 0.5655, 0.1809, 0.2198], ["La", 0.7438, 0.345, 0.7491], ["N", 0.9641, 0.3829, 0.5729], ["O", 0.498, 0.1524, 0.9725], ["La", 0.6706, 0.4577, 0.2026], ["Sc", 0.2001, 0.2747, 0.8869], ["O", 0.8798, 0.0989, 0.0382], ["O", 0.8662, 0.4096, 0.8811], ["O", 0.5064, 0.2923, 0.5965], ["N", 0.3288, 0.8723, 0.3825], ["O", 0.0226, 0.0492, 0.6658], ["Sc", 0.5375, 0.7197, 0.3511], ["La", 0.6801, 0.1491, 0.0493], ["O", 0.0106, 0.4711, 0.1415], ["La", 0.7597, 0.7626, 0.7255], ["O", 0.4023, 0.5648, 0.7393], ["La", 0.9172, 0.047, 0.8467], ["O", 0.6101, 0.9533, 0.0713], ["La", 0.0111, 0.655, 0.226], ["O", 0.1178, 0.9272, 0.2052], ["O", 0.73, 0.1617, 0.8329], ["Sc", 0.1535, 0.2465, 0.2425], ["La", 0.1972, 0.9648, 0.728], ["La", 0.9405, 0.3053, 0.0444], ["La", 0.3969, 0.2579, 0.1136], ["La", 0.3393, 0.2363, 0.4868], ["N", 0.0847, 0.9352, 0.8982], ["O", 0.5089, 0.7496, 0.9036], ["O", 0.0964, 0.8458, 0.5605], ["La", 0.9919, 0.4821, 0.7598], ["O", 0.4802, 0.0994, 0.4423], ["O", 0.3074, 0.4432, 0.5212], ["O", 0.7471, 0.1901, 0.5698], ["La", 0.6186, 0.2372, 0.4215], ["La", 0.1836, 0.0015, 0.3871], ["La", 0.8139, 0.5206, 0.4753], ["N", 0.1604, 0.2526, 0.0563], ["O", 0.0377, 0.2388, 0.8283], ["N", 0.5926, 0.8794, 0.3743], ["La", 0.1877, 0.4833, 0.0586], ["O", 0.4501, 0.6778, 0.2137], ["O", 0.2416, 0.3952, 0.2467], ["O", 0.8213, 0.8134, 0.9166], ["O", 0.356, 0.3577, 0.9395], ["O", 0.7541, 0.3201, 0.1011], ["La", 0.4746, 0.0039, 0.2559], ["La", 0.7051, 0.7717, 0.0625], ["Sc", 0.0086, 0.7031, 0.5837], ["N", 0.8039, 0.9573, 0.7], ["O", 0.6905, 0.6345, 0.3444], ["O", 0.5729, 0.7717, 0.6504], ["O", 0.6607, 0.5789, 0.0483], ["O", 0.5726, 0.3916, 0.8219], ["La", 0.2807, 0.7794, 0.1841], ["La", 0.0124, 0.7611, 0.9365], ["La", 0.4494, 0.232, 0.7913], ["La", 0.2684, 0.724, 0.5006], ["Sc", 0.69, 0.0794, 0.6903], ["O", 0.7846, 0.3583, 0.365], ["O", 0.1244, 0.2564, 0.4282], ["O", 0.2097, 0.6338, 0.3311], ["O", 0.9852, 0.6094, 0.4285], ["N", 0.8579, 0.7743, 0.5521], ["O", 0.4448, 0.6384, 0.4669], ["O", 0.2508, 0.0869, 0.5702], ["O", 0.3563, 0.9386, 0.0794], ["La", 0.3854, 0.5079, 0.3084], ["La", 0.7827, 0.8204, 0.3741], ["La", 0.1915, 0.0413, 0.0417], ["Sc", 0.9251, 0.9413, 0.5728], ["N", 0.144, 0.6751, 0.0762], ["O", 0.9623, 0.6781, 0.7527], ["O", 0.1443, 0.5766, 0.6194], ["O", 0.7126, 0.5129, 0.6367], ["N", 0.8704, 0.7979, 0.1843], ["O", 0.5246, 0.0397, 0.7253], ["La", 0.0914, 0.2256, 0.6391], ["La", 0.5205, 0.4901, 0.5838], ["O", 0.5394, 0.4129, 0.3881], ["La", 0.9119, 0.2245, 0.4239], ["Sc", 0.4507, 0.7291, 0.7486], ["La", 0.936, 0.9936, 0.1957], ["Sc", 0.2617, 0.4777, 0.7014], ["O", 0.3391, 0.8321, 0.676], ["O", 0.1627, 0.4609, 0.8517], ["O", 0.9869, 0.19, 0.2437], ["O", 0.2641, 0.3043, 0.7077]]}, "structure_after_r2scan": {"lattice_angstrom": [[12.356, 0.137, -0.127], [0.137, 11.806, -0.024], [-0.127, -0.024, 11.336]], "sites_fractional": [["La", 0.1169, 0.4659, 0.4213], ["La", 0.4707, 0.9568, 0.9184], ["O", 0.8737, 0.0084, 0.375], ["La", 0.4675, 0.5378, 0.9746], ["O", 0.4866, 0.4253, 0.1456], ["N", 0.2808, 0.1161, 0.2513], ["O", 0.2715, 0.1029, 0.8687], ["La", 0.4879, 0.9332, 0.5516], ["O", 0.5741, 0.1815, 0.2209], ["La", 0.7276, 0.4242, 0.8777], ["N", 0.9662, 0.3786, 0.5532], ["O", 0.4961, 0.1486, 0.9765], ["La", 0.6652, 0.4528, 0.2097], ["Sc", 0.2034, 0.2716, 0.8814], ["O", 0.8743, 0.1116, 0.0361], ["O", 0.9145, 0.4414, 0.926], ["O", 0.5145, 0.289, 0.5987], ["N", 0.3462, 0.8542, 0.3743], ["O", 0.0046, 0.0577, 0.6269], ["Sc", 0.5231, 0.7262, 0.337], ["La", 0.6795, 0.1442, 0.0447], ["O", 0.0347, 0.4558, 0.2069], ["La", 0.7629, 0.7719, 0.7194], ["O", 0.3841, 0.583, 0.717], ["La", 0.9334, 0.0762, 0.8413], ["O", 0.6093, 0.9457, 0.0602], ["La", 0.0167, 0.673, 0.2324], ["O", 0.1159, 0.898, 0.2161], ["O", 0.6971, 0.2198, 0.8399], ["Sc", 0.1643, 0.2398, 0.2443], ["La", 0.1899, 0.9551, 0.722], ["La", 0.9456, 0.3055, 0.0772], ["La", 0.3978, 0.2544, 0.1184], ["La", 0.3433, 0.2356, 0.495], ["N", 0.0689, 0.9399, 0.8963], ["O", 0.4979, 0.7423, 0.9196], ["O", 0.1349, 0.8295, 0.5578], ["La", 0.9994, 0.4759, 0.7544], ["O", 0.4758, 0.1002, 0.4385], ["O", 0.3126, 0.4458, 0.511], ["O", 0.7574, 0.139, 0.5468], ["La", 0.6202, 0.2264, 0.4231], ["La", 0.1996, 0.9804, 0.3889], ["La", 0.8249, 0.4963, 0.4909], ["N", 0.1508, 0.2546, 0.0522], ["O", 0.0464, 0.2435, 0.8114], ["N", 0.5908, 0.8791, 0.3699], ["La", 0.1754, 0.4739, 0.065], ["O", 0.4357, 0.6603, 0.1942], ["O", 0.2676, 0.3777, 0.2428], ["O", 0.8032, 0.749, 0.9164], ["O", 0.3498, 0.3569, 0.9478], ["O", 0.7504, 0.3305, 0.0722], ["La", 0.4758, 1.0, 0.248], ["La", 0.6923, 0.7551, 0.065], ["Sc", 0.0072, 0.7233, 0.5743], ["N", 0.793, 0.9796, 0.733], ["O", 0.6717, 0.6475, 0.2921], ["O", 0.578, 0.7758, 0.662], ["O", 0.6481, 0.5535, 0.0223], ["O", 0.5424, 0.4312, 0.82], ["La", 0.2762, 0.7689, 0.1751], ["La", 0.9945, 0.759, 0.9324], ["La", 0.4618, 0.2481, 0.7983], ["La", 0.2839, 0.7039, 0.514], ["Sc", 0.6855, 0.1082, 0.7072], ["O", 0.7864, 0.3435, 0.3579], ["O", 0.1429, 0.2634, 0.425], ["O", 0.2138, 0.6288, 0.3323], ["O", 0.9684, 0.6175, 0.4328], ["N", 0.8629, 0.813, 0.5483], ["O", 0.4642, 0.6373, 0.4691], ["O", 0.2505, 0.0787, 0.5714], ["O", 0.3523, 0.9301, 0.0727], ["La", 0.3949, 0.4991, 0.3195], ["La", 0.7744, 0.813, 0.3619], ["La", 0.1926, 0.0383, 0.0447], ["Sc", 0.8664, 0.988, 0.5656], ["N", 0.1268, 0.6659, 0.0651], ["O", 0.962, 0.6756, 0.7373], ["O", 0.1434, 0.5697, 0.6101], ["O", 0.7285, 0.5143, 0.6635], ["N", 0.8705, 0.7971, 0.1722], ["O", 0.5328, 0.053, 0.7275], ["La", 0.101, 0.2211, 0.6229], ["La", 0.5398, 0.4878, 0.6031], ["O", 0.5622, 0.4178, 0.3979], ["La", 0.9142, 0.2136, 0.414], ["Sc", 0.4565, 0.7286, 0.7535], ["La", 0.9422, 0.9843, 0.1852], ["Sc", 0.2631, 0.4752, 0.6905], ["O", 0.3551, 0.8495, 0.699], ["O", 0.1674, 0.4527, 0.8418], ["O", 0.0058, 0.1759, 0.2429], ["O", 0.2757, 0.2986, 0.6986]]}, "run_times": ["r²SCAN and HSE06 on the channel's crystal in our DFT code (4 atoms): 11 s on 16 vCPUs (Intel Xeon).", "melt, quench and vibrations of the glass with PET-MAD, 6 runs (95 atoms): 1,102 to 1,860 s each on 4 vCPUs (AMD EPYC, Intel Xeon).", "r²SCAN relaxation of the glass in our DFT code, 6 runs (95 atoms): 189 to 682 s each on 16 vCPUs (AMD EPYC, Intel Xeon).", "levels of the glass in our DFT code, once with HSE06 and twice with dielectric-dependent PBE0, 6 runs (95 atoms): 305 to 1,745 s each on 16 vCPUs (AMD EPYC, Intel Xeon).", "melt and quench of the insulator on the channel with PET-MAD, 10 runs (273 atoms): 618 to 2,883 s each on 16 vCPUs (AMD EPYC, Intel Xeon).", "r²SCAN relaxation of the stack in our DFT code, 10 runs (363 atoms): 560 to 1,389 s each on 16 vCPUs (AMD EPYC, Intel Xeon)."]}